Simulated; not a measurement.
{"formula": "C5H8N2", "space_group": "P2_1/c", "property": "spin–orbit splittings at the band edges", "method": {"name": "r²SCAN with spin–orbit coupling", "program": "dft", "known_error": "In our tests on 11 semiconductors with no atom heavier than tellurium, r²SCAN's split-off energies were typically 5% under the measured ones (in Carrier and Wei, arXiv:cond-mat/0403409), while its gaps are usually too narrow, and its spin splittings have had only one test against measurement (Sakano et al., arXiv:1205.3005)."}, "notes": ["The bands, and so the gap, were made self-consistent with spin–orbit coupling, with no atom moved.", "The crystal has an inversion, which with time reversal keeps every level twofold, so no band's spins are split.", "Coordinates of k are in the reciprocal axes of the conventional cell.", "The remaining notes are on the crystal's structure and ground state.", "In a crystal of molecules, the gap in r²SCAN+rVV10 was typically 35 to 45% narrower than by G₀W₀ in our tests."], "values": {"r²SCAN_gap_without_the_coupling_eV": 4.84, "r²SCAN_gap_with_the_coupling_eV": 4.84, "valence_top_at": "zone-boundary point k = (0.5, 0, 0)", "conduction_bottom_at": "near k = (0, 0.42, 0.42)", "valence_spin_splitting_meV": 0, "valence_spin_splitting_coefficient_α_eV_Å": 0, "conduction_spin_splitting_meV": 0, "conduction_spin_splitting_coefficient_α_eV_Å": 0}, "structure": {"cell": {"a": 8.054, "b": 7.15, "c": 11.16, "beta": 127.04}, "sites": [["C", "4e", 0.1232, 0.1676, 0.1893], ["C", "4e", 0.1637, 0.2224, 0.0915], ["C", "4e", 0.2479, 0.0535, 0.7554], ["C", "4e", 0.3081, 0.519, 0.0642], ["C", "4e", 0.3245, 0.6295, 0.3327], ["H", "4e", 0.0586, 0.0372, 0.1928], ["H", "4e", 0.1453, 0.158, -0.0034], ["H", "4e", 0.2032, 0.6384, 0.0107], ["H", "4e", 0.223, 0.7441, 0.2603], ["H", "4e", 0.3018, 0.0633, 0.4796], ["H", "4e", 0.3289, 0.6275, 0.4321], ["H", "4e", 0.4811, 0.6589, 0.3679], ["H", "4e", 0.4668, 0.5688, 0.1476], ["N", "4e", 0.1757, 0.1922, 0.7908], ["N", "4e", 0.2437, 0.0996, 0.6353]], "relaxed_in": "r²SCAN+rVV10", "starting_structure": "a measured one from the Crystallography Open Database"}, "ground_state": {"method": "r²SCAN+rVV10", "program": "dft", "energy_above_hull_meV_per_atom": 145, "magnetic_order": "none"}, "notes_on_the_results": {"notes": ["Without the coupling, neither edge is a threefold level that lies clear of the other bands, so no split-off energy is given.", "The remaining notes are on the crystal's structure and ground state.", "Its volume ends 6% smaller than in the measured structure from which it began. The calculation leaves out thermal and zero-point expansion."]}, "run_times": {"this_property": ["r²SCAN single point, 2 runs (60 atoms): 7 s (24 k-points) and 13 s (80 k-points) on 16 vCPUs (AMD EPYC).", "r²SCAN single point with band energies, 3 runs (60 atoms, 24 k-points): from 11 s (bands at 34 k-points) to 19 s (bands at 70 k-points) on 16 vCPUs (AMD EPYC), summing to 46 s.", "r²SCAN+SOC single point with band energies (60 atoms, 24 k-points, with a search for the band edges over many further k-points): 20 s on 16 vCPUs (AMD EPYC).", "Together these used 23 vCPU-minutes."]}}